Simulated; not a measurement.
{"formula": "La3Co2In3", "space_group": "P-62m", "property": "orbital make-up of the electronic states", "method": {"name": "r²SCAN, with Löwdin's projections of the states", "program": "our DFT code", "known_error": "In our tests on 61 crystals, our DFT code and VASP agreed within 0.05 eV on a centre and 1 point on a share nine times in ten, but another choice of orbitals often changes a share by 10 to 60% of itself, and typically moves a centre by 0.1 eV, or by 0.3 for an early metal's d and 0.7 for a metal's p."}, "notes": ["Our DFT code projects the states on free atoms' orbitals, made orthogonal by Löwdin's method, and our own script averages over energy, so counts and shares are approximate.", "A shell's centre is the mean energy of the middle 80% of its filled states, over all its element's atoms, and its marks are the means around their 10% and 90% points. Its count includes its share of the bonds, so a formally empty shell has one too.", "Energies are from the Fermi level, and states are counted down to −12 eV, or −17 for La 5d, In 5s and In 5p. A shell may have gaps between its marks, so its centre is a mean and needn't be a level. Weight in a distant band can pull a mark far out, and the centre too.", "Densities of states are of both spins, and are converged to about 5%, except beside narrow peaks and in dips. Those at the Fermi level are averaged over about 0.1 eV, so beside a steep edge they take in its tail.", "The rest of the states lies in shells that aren't named, such as most elements' outer s, or in no orbital, as between the atoms. Most metals' empty p shells aren't projected on, so their neighbours' counts and shares take in part of that weight.", "The d shell of La is wide enough to take in part of the neighbours' states, so its weight in the filled states and at the Fermi level can be too high.", "The f shell of La is empty in the free atom, so its count is mixed in from other states, and its weight in the filled states and at the Fermi level depends much on the projection.", "These states are calculated without spin–orbit coupling, which would split In 5p.", "The remaining notes are on the crystal's structure and ground state.", "r²SCAN puts the magnetic metals Cr, Fe and Co too low in energy beside many of their compounds, so one that has been made can seem unstable, most of all where that element is among its competing phases.", "r²SCAN can give a metal moments that are too large, or that the real one lacks, and can choose the wrong order."], "caution": "The crystal's structure or ground state is in some doubt; see the notes after the results.", "structure": {"cell": {"a": 7.734, "c": 3.985}, "sites": [["La", "3f", 0.4144, 0, 0], ["Co", "2d", "1/3", "2/3", 0.5], ["In", "3g", 0.7636, 0, 0.5]], "relaxed_in": "r²SCAN", "starting_structure": "a guess, made by putting other elements into a known structure and scaling its cell"}, "values": {"filled_shells": {"La 5d": {"electrons_per_atom": 2.3, "centre_eV": -1.89, "lower_mark_eV": -5.0, "upper_mark_eV": -0.4}, "La 4f": {"electrons_per_atom": 0.2, "centre_eV": -1.16, "lower_mark_eV": -3.1, "upper_mark_eV": -0.2}, "Co 3d": {"electrons_per_atom": 7.7, "centre_eV": -2.11, "lower_mark_eV": -3.2, "upper_mark_eV": -1.0}, "In 5s": {"electrons_per_atom": 1.2, "centre_eV": -5.41, "lower_mark_eV": -6.9, "upper_mark_eV": -2.8}, "In 5p": {"electrons_per_atom": 2.0, "centre_eV": -1.84, "lower_mark_eV": -5.0, "upper_mark_eV": -0.3}}, "states_at_the_fermi_level_per_eV_per_atom": 0.49, "mean_states_per_eV_per_atom_in_ranges_from_the_fermi_level": {"−1.5 to 0 eV": 1.04, "−0.3 to 0 eV": 0.67, "0 to 0.3 eV": 0.52, "0 to 1.5 eV": 0.83}, "shares_at_the_fermi_level_percent": {"La 5d": 38, "In 5p": 33, "Co 3d": 15, "La 4f": 5, "In 5s": 1, "the rest": 6}, "states_at_the_fermi_level_per_eV_per_atom_of_its_element": {"La 5d": 0.5, "La 4f": 0.069, "Co 3d": 0.3, "In 5s": 0.019, "In 5p": 0.44}}, "ground_state": {"method": "r²SCAN", "program": "our DFT code", "energy_above_hull_meV_per_atom": 206, "magnetic_order": "antiferromagnetic"}, "notes_on_the_results": {"notes": ["Within 1.5 eV of the Fermi level the density of states, per eV and atom and averaged over about 0.1 eV, is highest (2.08) at −1.40 eV. It stays above half of that from −1.73 to −0.93 eV, which reaches beyond those 1.5 eV. Within 1.5 eV of the Fermi level it is lowest (0.47) at +0.05 eV.", "The remaining notes are on the crystal's structure and ground state.", "Another structure of this formula, one from OQMD in space group C2/m, lies 116 meV per atom below the crystal.", "A distortion to a lower symmetry strains the crystal by up to 0.7% and shifts atoms by up to 0.07 Å, which is averaged out in the structure that is given."]}, "run_times": {"this_property": ["Our DFT code, r²SCAN single point with density of states (16 atoms, 135 k-points, 765-point k-mesh for the density of states, spin-polarised): 10 min on 16 vCPUs (Intel Xeon)."]}}